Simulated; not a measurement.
{"formula": "InSn4As5", "space_group": "R3m", "property": "band gap under pressure", "method": {"name": "r²SCAN+rVV10, from cells of slightly less and more volume with the shape and atoms relaxed, at 0 K", "program": "dft", "known_error": "In our tests of r²SCAN on nine mostly stiff crystals without moments, the gap's dE/d ln V was on average 1.0 eV from the measured one and its dE/dP 7 meV per GPa, though a soft crystal's error per GPa can be many times that."}, "notes": ["Its molecules, chains or layers are only weakly bound to one another, so the modulus, and any slope per GPa, is rough.", "The slopes leave out spin–orbit coupling, which can change them."], "caution": "Some of these results are doubtful; see the notes after them.", "values": {"gap_slope_with_pressure_meV_per_GPa": -78.0, "gap_slope_with_log_volume_eV": 1.54, "least_direct_gap_slope_with_log_volume_eV": 1.55, "hydrostatic_bulk_modulus_GPa": 19.7}, "structure": {"cell": {"a": 4.119, "c": 65.685}, "sites": [["In", "3a", 0, 0, 0], ["Sn", "3a", 0, 0, 0.1947], ["Sn", "3a", 0, 0, 0.3887], ["Sn", "3a", 0, 0, 0.6074], ["Sn", "3a", 0, 0, 0.8017], ["As", "3a", 0, 0, 0.155], ["As", "3a", 0, 0, 0.3492], ["As", "3a", 0, 0, 0.546], ["As", "3a", 0, 0, 0.7399], ["As", "3a", 0, 0, 0.9606]], "relaxed_in": "r²SCAN+rVV10", "starting_structure": "a calculated one from the Alexandria database"}, "ground_state": {"method": "r²SCAN+rVV10", "program": "dft", "energy_above_hull_meV_per_atom": 106, "band_gap_eV": 0.39, "band_gap_with_spin_orbit_eV": 0.36, "magnetic_order": "none"}, "notes_on_the_results": {"notes": ["With 1% less and more volume (steps of 0.01 in ln V), and the shape and atoms relaxed, the pressure changes by +0.21 and −0.18 GPa, which is a bulk modulus of 19.7 GPa. Each 1% of volume changes a by 0.16% and c by 0.68%.", "The r²SCAN+rVV10 gap changes by −17 meV when squeezed and by +14 meV when stretched, so dE/d ln V is 1.54 eV and dE/dP is −78.0 meV per GPa.", "The least direct gap changes by −17 meV when squeezed and by +14 meV when stretched, so its dE/d ln V is 1.55 eV and its dE/dP is −78.9 meV per GPa.", "A small strain leads to a lower energy, so the structure may be unstable, and these results are for it with its symmetry kept.", "The remaining notes are on the crystal's structure and ground state.", "In r²SCAN+rVV10, a gap as narrow as this crystal's is often half the real one, or less."]}, "run_times": {"this_property": ["r²SCAN+rVV10 relaxation in a fixed cell, 7 runs (10 atoms, 169 k-points): from 9 s (1 step) to 20 s (4 steps) on 16 vCPUs (AMD EPYC), summing to 99 s.", "r²SCAN+rVV10 single point with band energies, 3 runs (10 atoms, 100 k-points, bands at 17 k-points): 18 to 19 s each on 4 vCPUs (AMD EPYC), summing to 56 s.", "Together these used 30 vCPU-minutes."]}}